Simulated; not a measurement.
{"formula": "C8H7NO3S", "space_group": "P2_1/m", "property": "band gap", "method": {"name": "HSE06, without phonons or spin–orbit coupling, but for the values that name the coupling", "program": "dft", "known_error": "In our tests on crystals of molecules or rare-gas atoms, HSE06's gap was 2 to 4.6 eV narrower than our G₀W₀'s and 3.8 narrower than one measured band gap, though 0.3 above one edge of absorption."}, "notes": ["Coordinates of k are in the reciprocal axes of the conventional cell."], "values": {"band_gap_eV": 4.58, "gap_type": "indirect", "valence_top_at": "zone-boundary point k = (0.5, 0, 0)", "conduction_bottom_at": "zone-boundary point k = (0.5, 0, −0.5)", "least_direct_gap_eV": 4.62, "least_direct_gap_at": "zone-boundary point k = (0.5, 0, 0)", "band_gap_with_spin_orbit_eV": 4.58}, "structure": {"cell": {"a": 7.299, "b": 6.563, "c": 8.666, "beta": 103.14}, "sites": [["C", "2e", 0.0682, 0.25, 0.0297], ["C", "2e", 0.0652, 0.25, 0.1891], ["C", "2e", 0.2392, 0.25, 0.984], ["C", "2e", 0.2369, 0.25, 0.2996], ["C", "2e", 0.4108, 0.25, 0.0912], ["C", "2e", 0.4061, 0.25, 0.2512], ["C", "2e", 0.8399, 0.25, 0.5989], ["C", "2e", 0.9028, 0.25, 0.8947], ["H", "2e", 0.2398, 0.25, 0.4253], ["H", "2e", 0.5425, 0.25, 0.0536], ["H", "2e", 0.538, 0.25, 0.3384], ["H", "2e", 0.6971, 0.25, 0.6176], ["H", "2e", 0.932, 0.25, 0.2244], ["H", "4f", 0.139, 0.614, 0.4673], ["O", "2e", 0.738, 0.25, 0.9001], ["O", "4f", 0.2549, 0.0632, 0.7135], ["N", "2e", 0.9644, 0.25, 0.755], ["S", "2e", 0.1985, 0.25, 0.7765]], "relaxed_in": "r²SCAN+rVV10", "starting_structure": "a measured one from the Crystallography Open Database"}, "ground_state": {"method": "r²SCAN+rVV10", "program": "dft", "energy_above_hull_meV_per_atom": 262, "band_gap_eV": 3.71, "magnetic_order": "none"}, "notes_on_the_results": {"notes": ["Spin–orbit coupling doesn't change the gap in r²SCAN on this structure, and so is taken not to change HSE06's.", "The remaining notes are on the crystal's structure and ground state.", "Its volume ends 6% smaller than in the measured structure from which it began. The calculation leaves out thermal and zero-point expansion."]}, "run_times": {"this_property": ["HSE06 single point with band energies (40 atoms, 18 k-points, bands at 7 k-points): 22 s on 16 vCPUs (AMD EPYC).", "r²SCAN single point (40 atoms, 24 k-points): 23 s on 4 vCPUs (Intel Xeon).", "r²SCAN single point (40 atoms, 96 k-points): 7 s on 16 vCPUs (AMD EPYC).", "r²SCAN single point with band energies, 3 runs (40 atoms, 24 k-points): from 7 s (bands at 38 k-points) to 19 s (bands at 20 k-points) on 16 vCPUs (AMD EPYC), summing to 35 s.", "r²SCAN+SOC single point with band energies (40 atoms, 24 k-points, with a search for the band edges over many further k-points): 17 s on 16 vCPUs (AMD EPYC).", "Together these used 23 vCPU-minutes.", "Of these, the runs added for a study of the band edges with spin–orbit coupling (methods run: r²SCAN, r²SCAN+SOC) used 17 vCPU-minutes.", "A calculation may also rest on runs that weren't added for it."]}}